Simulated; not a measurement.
{"formula": "GdNi(SO4)(OH)3", "space_group": "Pnma", "property": "refractive index and optical absorption", "method": {"name": "r²SCAN+U by independent particles, moved to HSE06's gap, without excitons, local fields, phonons or spin–orbit coupling", "program": "dft", "known_error": "We have no test on magnets, and in our tests on 54 other crystals with direct gaps over 1.2 eV, it missed the refractive index measured below the gap by 3% on average."}, "notes": ["In a magnet one shift for all transitions is crude, and those within an ion's own shell, which colour many such crystals, are missing. r²SCAN+U misplaces the f levels of Gd, so the transitions from or to them are unreliable.", "The onsets share the error of HSE06's gap. In our tests on 44 magnetic insulators of 3d metals, HSE06 missed the measured gap, mostly an edge of absorption, by 0.7 eV on average, and was usually too wide.", "The remaining notes are on the crystal's structure and ground state.", "In our tests on oxides, the gap in r²SCAN with a U missed measured ones by 0.5 eV on average, and was about as often too wide as too narrow.", "r²SCAN+U can choose the wrong magnetic order, or give one to a crystal that really has none."], "caution": "The crystal's structure or ground state is in some doubt; see the notes after the results.", "structure": {"cell": {"a": 7.069, "b": 7.233, "c": 10.366}, "sites": [["Gd", "4c", 0.2413, 0.25, 0.197], ["Ni", "4a", 0, 0, 0], ["H", "4c", 0.2273, 0.25, 0.9246], ["H", "8d", 0.0225, 0.0514, 0.7638], ["S", "4c", 0.1221, 0.25, 0.5537], ["O", "4c", 0.0547, 0.25, 0.4173], ["O", "4c", 0.1252, 0.25, 0.9875], ["O", "4c", 0.4636, 0.25, 0.8548], ["O", "8d", 0.0457, 0.5638, 0.8094], ["O", "8d", 0.2378, 0.0818, 0.5753]], "relaxed_in": "r²SCAN+U (U = 2.4 eV on Ni)", "starting_structure": "a measured one from the Crystallography Open Database"}, "values": {"refractive_index_at_long_wavelengths": 1.7, "electronic_permittivity": 2.88, "refractive_index_at_589_nm": 1.71, "refractive_index_at_589_nm_by_polarisation": {"along a": 1.72, "along b": 1.7, "along c": 1.71}, "birefringence_at_long_wavelengths": 0.021, "birefringence_at_589_nm": 0.022, "abbe_number": 68, "onset_of_direct_absorption_at_1_per_μm_eV": 5.75, "onset_above_band_gap_eV": 0.11, "onset_of_direct_absorption_at_10_per_μm_eV": 6.49, "direct_absorption_at_589_nm_per_μm": 0, "efficiency_of_an_ideal_solar_cell_0.5_μm_thick_by_direct_absorption_percent": 0.0}, "ground_state": {"method": "r²SCAN+U", "program": "dft", "energy_above_hull_meV_per_atom": 0, "magnetic_order": "antiferromagnetic", "kind_of_order_is_decided_in_this_method": false}, "notes_on_the_results": {"notes": ["Every transition is moved up by 1.67 eV, which makes the least direct gap 5.65 eV, as in HSE06. That is also its band gap, to within 0.02 eV.", "The transition across r²SCAN+U's least direct gap, at Γ, is forbidden or nearly so: its Kane energy 2|p|²/m is under 0.01 eV. The first transition at that point whose mean Kane energy is 1 eV or more lies 2.76 eV higher.", "The polarisations' onsets lie close together: their spread, from where one reaches 1 per μm to where all do, is 0.07 eV.", "Up to 13 eV, the mean ε₂, smoothed by 0.1 eV, has peaks of 0.40 at 6.5 eV, 0.94 at 7.7 eV and 3.5 at 11.9 eV.", "The remaining notes are on the crystal's structure and ground state.", "The magnetic order is undecided, since the lowest states are too close to rank with confidence.", "In rougher runs, whose k-points may differ, another magnetic order lies only 1.9 meV per Gd or Ni atom above the one that is given, and has a gap in r²SCAN+U that is about 0.4 eV narrower."]}, "run_times": {"this_property": ["HSE06 single point with band energies (52 atoms, 18 k-points, bands at 6 k-points, spin-polarised): 2.5 min on 32 vCPUs (AMD EPYC).", "r²SCAN+U single point with independent-particle optics (52 atoms, 90 k-points, 370 bands, k·p interpolation between the k-points, spin-polarised): 6.5 min on 16 vCPUs (AMD EPYC).", "r²SCAN+U single point with independent-particle optics (52 atoms, 90 k-points, 1 k-point for the optics, 148 empty bands, spin-polarised): 7.2 min on 16 vCPUs (AMD EPYC).", "Together these used 5.0 vCPU-hours."]}}